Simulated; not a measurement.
{"formula": "Fe2CoNi3", "space_group": "Cmmm", "property": "magnetic moments under pressure", "method": {"name": "r²SCAN, from cells of slightly less and more volume with the shape and atoms relaxed, at 0 K", "program": "dft", "known_error": "In our tests of r²SCAN on three strongly magnetic metals, the net moment's fall with pressure was within 12% of the measured one in two of them, but three times too small in YFe₂, and in 29 crystals whose d ln m/d ln V was 1 or more, another meta-GGA found no magnetic order in half, and typically differed by a factor of two in the rest."}, "notes": ["The remaining notes are on the crystal's structure and ground state.", "r²SCAN puts the magnetic metals Cr, Fe and Co too low in energy beside many of their compounds, so one that has been made can seem unstable, most of all where that element is among its competing phases.", "r²SCAN can give a metal moments that are too large, or that the real one lacks, and can choose the wrong order."], "values": {"log_moment_slope_with_log_volume": 0.41, "hydrostatic_bulk_modulus_GPa": 205}, "structure": {"cell": {"a": 3.5, "b": 10.615, "c": 3.556}, "sites": [["Fe", "4i", 0, 0.3384, 0], ["Co", "2a", 0, 0, 0], ["Ni", "2c", 0.5, 0, 0.5], ["Ni", "4j", 0, 0.166, 0.5]], "relaxed_in": "r²SCAN", "starting_structure": "a calculated one from the Alexandria database"}, "ground_state": {"method": "r²SCAN", "program": "dft", "energy_above_hull_meV_per_atom": 53, "magnetic_order": "ferromagnetic"}, "notes_on_the_results": {"notes": ["With 2% less and more volume (steps of 0.02 in ln V), and the shape and atoms relaxed, in the same magnetic order, the pressure changes by +4.30 and −3.91 GPa, which is a bulk modulus of 205 GPa. Each 1% of volume changes a by 0.32%, b by 0.37% and c by 0.30%.", "The integral of the spin density's size, which is 1.90 μB per atom, changes by −0.84% when squeezed and by +0.82% when stretched, so d ln m/d ln V is 0.41. The net moment changes by −0.054 and +0.051 μB per formula unit."]}, "run_times": {"this_property": ["r²SCAN relaxation in a fixed cell, 6 runs (6 atoms, 1,344 k-points, spin-polarised): from 12 s (1 step) to 39 s (4 steps) on 16 vCPUs, summing to 2.3 min."]}}